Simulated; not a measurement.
{"formula": "SrMnIn4", "space_group": "Cmcm", "property": "magnetocrystalline anisotropy and orbital moments", "method": {"name": "r²SCAN with spin–orbit coupling, in the projected form, by second variation, summed by tetrahedra", "program": "dft", "known_error": "On 20 ferromagnetic metals in our tests, given their measured structures and orders, it had the measured easy direction for 16 and the anisotropy constant within a factor of two for 10, but another order can reverse its sign. r²SCAN has no unique form for spins that can tilt. On 60 random magnets with small cells, in the DFT code but with smearing, older PAW data and coarser k-meshes, the spin–orbit part in its multicollinear form, which we trust less, differed from the projected form's by a median of 21%, and had the other sign for 6. In the projected form, second variation came within 10% of self-consistent runs for 56 of the 58 of those that had both."}, "notes": ["The anisotropy is for 0 K, and includes the dipolar energy. We haven't tested the orbital moments against measurements.", "An element's sites are numbered as they come in the structure.", "The remaining notes are on the crystal's structure and ground state.", "r²SCAN can give a metal moments that are too large, or that the real one lacks, and can choose the wrong order."], "caution": "Some of these results are doubtful; see the notes after them.", "values": {"anisotropy_constant_MJ_per_m3": 0.047, "anisotropy_energy_meV_per_magnetic_atom": 0.045, "easy_axis": "c", "hard_axis": "a", "direction_is_clear_of_the_k_point_error": false, "spin_magnetisation_T": 0.28, "orbital_moments_μB": {"spins along c": {"Mn": 0.007, "In1": 0.002, "In2": -0.004, "In3": -0.005}, "spins along b": {"Mn": 0.018, "In1": 0.0, "In2": -0.002, "In3": -0.003}}}, "structure": {"cell": {"a": 4.698, "b": 17.595, "c": 7.435}, "sites": [["Sr", "4c", 0, 0.3783, 0.25], ["Mn", "4c", 0, 0.7249, 0.25], ["In", "4a", 0, 0, 0], ["In", "4c", 0, 0.5688, 0.25], ["In", "8f", 0, 0.1814, 0.0515]], "relaxed_in": "r²SCAN", "starting_structure": "a calculated one from the Alexandria database"}, "ground_state": {"method": "r²SCAN", "program": "dft", "energy_above_hull_meV_per_atom": 46, "magnetic_order": "ferromagnetic"}, "notes_on_the_results": {"notes": ["Spin–orbit coupling is added to the collinear state by second variation. In r²SCAN the spin moments within atomic spheres are Mn 3.94, In2 −0.03, In3 −0.05 μB.", "The easiest direction comes out as c. Spins along b cost 0.045 meV per magnetic atom more, and along a, the hardest, 0.082. The barrier between the first two is K = 0.047 MJ/m³, to within about 0.045 from the k-points and how they are summed. K is too near its error, so which direction is easier isn't settled.", "In meV per magnetic atom, the energy along b less that along c is made of +0.025 from spin–orbit coupling in second variation with smearing, −0.018 from removing the smearing and +0.037 from the dipolar fields between the atoms (without a sample's shape). Half the change in each element's spin–orbit energy is Sr −0.012, Mn −0.021, In +0.046. That splits what two elements cause together equally between them, and would add up to the first part if second order were exact. Here the shares add up to +0.013, which is far from it, so they are at best a rough guide to which element causes the anisotropy.", "Orbital moments are means over a site's atoms, projected on orthogonalised (Löwdin) atomic orbitals, in second variation, and positive where parallel to the atom's spin.", "The anisotropy field 2|K|/M would be 0.41 T and the hardness 0.85, but no field, magnetic hardness or energy product is given as a value, since K's sign isn't settled.", "The elements' parts nearly cancel, so second variation may be far off a self-consistent result.", "The dipolar part is summed over the spin density of the run without spin–orbit coupling. It leaves out each atom's field on itself, taking an atom to be all the points that lie nearest to it.", "In its projected form, r²SCAN sees the spin density only along the direction that is being tested, so a tilt of the spins away from that direction has no exchange field.", "The finest k-mesh has 1,296 points. The directions' energies are summed on it by tetrahedra, which have no smearing but converge more slowly with the k-mesh. The density, the spin and orbital moments and the elements' shares have a Gaussian smearing of 0.1 eV. The PAW data and the cutoff, of 528 eV, are the defaults of the DFT code."]}, "run_times": {"this_property": ["r²SCAN single point (12 atoms, 162 k-points, spin-polarised): 32 s on 8 vCPUs (Intel Xeon).", "NumPy and SciPy, dipolar sum over the spin density: 8 s on 8 vCPUs (Intel Xeon).", "r²SCAN single point with force-theorem magnetic anisotropy, continued from the converged state (12 atoms, 162 k-points, 1,296-point k-mesh for the non-self-consistent bands, spin-polarised): 4.6 min on 8 vCPUs (Intel Xeon).", "Together these used 42 vCPU-minutes."]}}